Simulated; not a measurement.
{"formula": "BaCu2SiS4", "space_group": "I222", "property": "band gap under pressure", "method": {"name": "r²SCAN, from cells of slightly less and more volume with the shape and atoms relaxed, at 0 K", "program": "dft", "known_error": "In our tests of r²SCAN on nine mostly stiff crystals without moments, the gap's dE/d ln V was on average 1.0 eV from the measured one and its dE/dP 7 meV per GPa, though a soft crystal's error per GPa can be many times that."}, "notes": ["The remaining notes are on the crystal's structure and ground state.", "r²SCAN puts Cu's and Ag's filled d levels too high, so such a compound's gap is typically 0.6 to 1.1 eV too narrow, and can close."], "caution": "Some of these results are doubtful; see the notes after them.", "structure": {"cell": {"a": 6.107, "b": 7.279, "c": 8.046}, "sites": [["Ba", "2a", 0, 0, 0], ["Cu", "4j", 0, 0.5, 0.1627], ["Si", "2c", 0, 0, 0.5], ["S", "8k", 0.2029, 0.1678, 0.6554]], "relaxed_in": "r²SCAN", "starting_structure": "a calculated one, made by putting other elements into a structure from the Materials Project or the Crystallography Open Database and relaxing it with the learned potential PET-OMat"}, "values": {"gap_slope_with_pressure_meV_per_GPa": -94.2, "gap_slope_with_log_volume_eV": 3.13, "least_direct_gap_slope_with_log_volume_eV": 3.13, "hydrostatic_bulk_modulus_GPa": 33.2}, "ground_state": {"method": "r²SCAN", "program": "dft", "energy_above_hull_meV_per_atom": 39, "band_gap_eV": 1.38, "magnetic_order": "none"}, "notes_on_the_results": {"notes": ["With 2% less and more volume (steps of 0.02 in ln V), and the shape and atoms relaxed, the pressure changes by +0.69 and −0.64 GPa, which is a bulk modulus of 33.2 GPa. Each 1% of volume changes a by 0.07%, b by 0.57% and c by 0.36%.", "The r²SCAN gap changes by −64 meV when squeezed and by +61 meV when stretched, so dE/d ln V is 3.13 eV and dE/dP is −94.2 meV per GPa.", "The gap stays direct, so the least direct gap has nearly the same slope.", "A small strain leads to a lower energy, so the structure may be unstable, and these results are for it with its symmetry kept."]}, "run_times": {"this_property": ["r²SCAN relaxation in a fixed cell, 6 runs (8 atoms, 6×6×6 k-mesh): from 6 s (1 step) to 14 s (4 steps) on 16 vCPUs (AMD EPYC), summing to 59 s.", "r²SCAN single point with band energies, 3 runs (8 atoms, bands at 37 k-points): from 6 s (45 k-points) to 8 s (4×4×4 k-mesh) on 4 vCPUs (AMD EPYC), summing to 21 s.", "Together these used 17 vCPU-minutes."]}}